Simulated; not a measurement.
{"film": "amorphous In–Ga oxide (In:Ga = 2:1)", "defect": "none", "method": "Plane-wave PAW DFT in VASP 6.6.1, with the potentials In_d, Ga_d_GW, Zn, O and H, at 450 eV, in a periodic amorphous cell of about 72 metal atoms, made self-consistent at the one k-point (¼, ¼, ¼). Each run begins with a rough one in PBEsol, which in a charged cell gives a BRMIX warning, as it starts from neutral atoms. Every run is a single point at a structure that r²SCAN relaxed in our DFT code, in a cell that a learned potential had quenched. r²SCAN and LAK are meta-GGAs, and HSE06 is a screened hybrid. A quadrupole coupling, as NMR sees it, is C_Q = eQV_zz/h, where V_zz is the largest principal value in size of the electric field gradient at the nucleus, with the atoms at rest and no spin. η is that tensor's asymmetry, from 0 to 1, and near 1 the sign of C_Q means little. Q is 2.85783 for ²H, −25.58 for ¹⁷O, 772 for ¹¹⁵In, 107 for ⁷¹Ga and 122 for ⁶⁷Zn, in mb (Pyykkö, Mol. Phys. 116, 1328, 2018), the last good to 8%. The cores are frozen, so their polarisation is left out. Semicore r²SCAN frees the s and p shells under the metals' d shells, with their _sv_GW potentials at 520 eV. In, Ga and Zn count as bonded to O within 2.65, 2.35 and 2.5 Å, and to H within 2.45, 2.2 and 2.25, and H to O within 1.3.", "film's_making": "The film is modelled by 8 cubic, periodic and stoichiometric cells of 180 atoms, with no surface and no hydrogen of their own. A learned potential cooled each from a melt, at 10 K/ps from 1,900 to 700 K, at no pressure. r²SCAN relaxed the cells to zero pressure, though a cube keeps a shear stress of about 1 GPa, and aged them: it put a vacancy (neutral, and +2) or a proton at each O, or a hydride beside each metal atom, relaxed, undid that and relaxed again, and kept any form that was over 0.04 eV lower with no O–O or metal–metal bond. A wider search can still find lower ones. A sputtered or ALD film isn't made so, and its structure may differ.", "known_errors": "Against PySCF's r²SCAN with all electrons in 11 small molecules, the gradients at In, Ga and Zn were on average 10 to 12% too small with the usual potentials, and 2 to 4% with semicore ones, which free the next s and p shells. With either they were about 4% too small at O, and 3% too large at H. In four cells of amorphous InGaZnO₄, semicore potentials raised In's by 10%, Ga's by 9% and Zn's by 4%. No value here is corrected for that. In five defects' cells with the usual potentials, a cutoff of 600 eV or four k-points moved an element's in r²SCAN by under 1% on average. No larger cell was tried, and no second code has repeated a film.", "lab_check": "Against seven measured couplings of Zn, Ga and O in crystalline oxides and hydroxides, r²SCAN's median miss was 20%, which misses our bar of 15%, LAK's 20% and HSE06's 18%. r²SCAN's were 20 to 26% too small at three Ga, 43% at the one Zn, and up to 17% too large at three O. With semicore potentials, which we tried afterwards, its median miss was 18%. We found none at In or H, or in a film.", "series": "Quadrupole couplings: perfect cells of amorphous In–Ga oxide (In:Ga = 2:1)", "cell": {"name": "cell 5", "atoms": "In48 Ga24 O108", "side_Å": 13.2, "film's_density_g/cm³": 6.44}, "¹¹⁵In": {"columns": "the atom (and its neighbours), its shortest and longest bonds in Å, C_Q in MHz in r²SCAN, LAK, HSE06 and semicore r²SCAN, and η in r²SCAN", "rows": ["0 (6 O) 2.07 2.65 322 318 335 349 0.37", "1 (6 O) 2.13 2.36 -134 -134 -143 -148 0.92", "2 (5 O) 2.05 2.24 305 300 320 337 0.53", "3 (6 O) 2.13 2.24 -153 -150 -163 -164 0.27", "4 (6 O) 2.07 2.29 -184 -183 -192 -190 0.71", "5 (5 O) 2.03 2.13 139 139 144 155 0.61", "6 (7 O) 2.15 2.60 206 204 214 234 0.26", "7 (6 O) 2.09 2.32 -199 -197 -207 -201 0.96", "8 (7 O) 2.17 2.39 136 136 142 146 0.51", "9 (5 O) 2.06 2.42 260 258 273 282 0.46", "10 (5 O) 2.04 2.29 245 240 256 271 0.28", "11 (6 O) 2.09 2.27 -83 -83 -88 -95 0.77", "12 (5 O) 2.05 2.41 310 307 326 329 0.24", "13 (5 O) 2.03 2.18 -169 -167 -178 -180 0.35", "14 (5 O) 2.06 2.22 161 159 168 173 0.55", "15 (5 O) 2.08 2.38 234 234 249 254 0.89", "16 (6 O) 2.13 2.32 269 265 281 291 0.62", "17 (4 O) 1.99 2.20 -348 -345 -368 -363 0.55", "18 (6 O) 2.09 2.31 157 157 164 172 0.40", "19 (6 O) 2.11 2.28 171 169 179 182 0.79", "20 (6 O) 2.05 2.56 248 247 261 263 0.77", "21 (5 O) 2.09 2.17 -149 -147 -157 -171 0.76", "22 (5 O) 2.06 2.27 117 117 124 121 0.85", "23 (6 O) 2.12 2.48 259 255 272 284 0.30", "24 (6 O) 2.13 2.37 221 220 231 237 0.21", "25 (5 O) 2.07 2.25 203 201 215 242 0.60", "26 (6 O) 2.15 2.34 149 146 158 167 0.92", "27 (5 O) 2.03 2.23 52 52 55 -48 0.99", "28 (6 O) 2.10 2.43 240 237 252 255 0.45", "29 (6 O) 2.11 2.39 -160 -159 -167 -165 0.84", "30 (6 O) 2.05 2.32 -257 -257 -270 -277 0.38", "31 (6 O) 2.11 2.25 190 186 200 205 0.76", "32 (6 O) 2.10 2.30 -148 -147 -154 -169 0.63", "33 (5 O) 2.07 2.32 143 143 150 158 0.88", "34 (6 O) 2.08 2.31 -258 -256 -271 -281 0.54", "35 (5 O) 2.08 2.16 -61 -61 -64 -75 0.69", "36 (6 O) 2.02 2.57 -317 -315 -334 -342 0.75", "37 (6 O) 2.10 2.42 193 192 201 207 0.59", "38 (5 O) 2.07 2.23 -194 -193 -207 214 0.98", "39 (6 O) 2.14 2.32 84 84 89 -99 0.96", "40 (6 O) 2.13 2.30 183 180 194 209 0.23", "41 (6 O) 2.13 2.34 143 141 151 148 0.33", "42 (6 O) 2.10 2.27 228 225 238 252 0.08", "43 (6 O) 2.04 2.25 200 199 210 210 0.88", "44 (6 O) 2.09 2.34 172 173 181 178 0.90", "45 (6 O) 2.11 2.31 168 167 174 189 0.24", "46 (7 O) 2.11 2.46 122 122 129 131 0.84", "47 (6 O) 2.07 2.42 170 169 177 193 0.26"], "mean_size_of_C_Q_MHz": {"all": {"r²SCAN": 192, "LAK": 190, "HSE06": 202, "semicore r²SCAN": 208}, "the 15 with 5 O": {"r²SCAN": 183, "LAK": 181, "HSE06": 192, "semicore r²SCAN": 201}, "the 29 with 6 O": {"r²SCAN": 195, "LAK": 194, "HSE06": 205, "semicore r²SCAN": 211}, "the 3 with 7 O": {"r²SCAN": 155, "LAK": 154, "HSE06": 162, "semicore r²SCAN": 170}}}, "⁷¹Ga": {"columns": "the atom (and its neighbours), its shortest and longest bonds in Å, C_Q in MHz in r²SCAN, LAK, HSE06 and semicore r²SCAN, and η in r²SCAN", "rows": ["48 (5 O) 1.87 2.04 16.4 16.3 17.0 17.5 0.74", "49 (4 O) 1.79 1.92 -15.1 -15.2 -15.7 -16.4 0.85", "50 (5 O) 1.83 2.29 14.9 15.3 15.5 16.2 0.79", "51 (5 O) 1.87 2.03 -20.1 -20.2 -20.9 -22.2 0.78", "52 (6 O) 1.91 2.08 12.2 12.4 12.7 12.8 0.57", "53 (5 O) 1.90 2.10 10.7 10.7 11.1 11.1 0.72", "54 (5 O) 1.88 1.96 23.7 23.9 24.4 25.7 0.32", "55 (4 O) 1.85 1.92 18.7 18.9 19.3 20.5 0.42", "56 (5 O) 1.84 2.09 -23.6 -23.8 -24.5 -25.7 0.51", "57 (4 O) 1.80 1.97 30.9 30.9 31.9 33.9 0.63", "58 (4 O) 1.81 1.86 18.1 18.1 18.6 20.0 0.33", "59 (5 O) 1.85 2.18 19.6 19.8 20.3 20.9 0.13", "60 (5 O) 1.85 2.07 13.5 13.5 13.9 14.3 0.44", "61 (4 O) 1.85 1.91 -16.5 -16.6 -17.2 -18.5 0.74", "62 (4 O) 1.82 1.94 26.8 26.9 27.9 29.0 0.72", "63 (5 O) 1.86 2.06 12.9 12.9 13.2 14.1 0.74", "64 (5 O) 1.85 2.24 16.8 17.0 17.5 18.2 0.47", "65 (5 O) 1.85 2.26 14.8 14.9 15.3 15.8 0.45", "66 (5 O) 1.84 2.11 17.8 18.0 18.6 19.2 0.53", "67 (4 O) 1.82 1.95 22.7 22.9 23.7 24.6 0.36", "68 (5 O) 1.88 2.10 -16.4 -16.5 -17.0 -18.4 0.63", "69 (4 O) 1.81 1.87 -22.1 -22.1 -23.1 -24.5 0.89", "70 (4 O) 1.82 1.94 14.0 14.1 14.6 15.0 0.38", "71 (4 O) 1.84 1.90 15.9 16.0 16.6 17.0 0.60"], "mean_size_of_C_Q_MHz": {"all": {"r²SCAN": 18.1, "LAK": 18.2, "HSE06": 18.8, "semicore r²SCAN": 19.6}, "the 10 with 4 O": {"r²SCAN": 20.1, "LAK": 20.2, "HSE06": 20.8, "semicore r²SCAN": 22.0}, "the 13 with 5 O": {"r²SCAN": 17.0, "LAK": 17.1, "HSE06": 17.6, "semicore r²SCAN": 18.4}}}, "¹⁷O": {"columns": "the atom (and its neighbours), its shortest and longest bonds in Å, C_Q in MHz in r²SCAN, LAK, HSE06 and semicore r²SCAN, and η in r²SCAN", "rows": ["72 (In3Ga) 1.87 2.39 2.17 1.95 2.32 2.17 0.70", "73 (In2Ga) 1.79 2.17 5.00 4.59 5.23 5.01 0.53", "74 (In3Ga) 1.88 2.30 2.02 1.94 2.11 2.01 0.84", "75 (In4) 2.13 2.25 -1.80 -1.69 -1.89 -1.79 0.43", "76 (In3) 2.08 2.23 2.00 1.89 2.07 2.00 0.44", "77 (In4) 2.10 2.31 -2.32 -2.27 2.39 -2.32 0.99", "78 (In2Ga) 1.85 2.15 5.98 5.49 6.25 5.98 0.16", "79 (In3Ga) 2.10 2.22 -2.29 -2.16 -2.32 -2.26 0.80", "80 (InGa2) 1.84 2.13 5.79 5.32 6.06 5.80 0.51", "81 (In3) 2.03 2.09 5.62 5.14 5.89 5.60 0.09", "82 (In2Ga2) 1.95 2.31 3.11 3.03 3.13 3.11 0.63", "83 (In3Ga) 1.91 2.30 -3.59 -3.53 -3.62 -3.58 0.60", "84 (In4) 2.07 2.42 -3.46 -3.27 -3.61 -3.44 0.62", "85 (In4) 2.11 2.18 2.71 2.53 2.86 2.70 0.26", "86 (In2Ga) 1.82 2.14 4.94 4.60 5.18 4.95 0.48", "87 (In4) 2.11 2.22 -1.40 -1.23 -1.53 -1.38 0.60", "88 (In2Ga2) 1.88 2.27 1.57 1.38 1.72 1.56 0.39", "89 (In2Ga) 1.91 2.05 4.30 3.88 4.58 4.30 0.18", "90 (In3Ga) 2.06 2.26 -1.67 -1.55 -1.74 -1.66 0.21", "91 (In2Ga) 1.87 2.19 4.45 4.18 4.66 4.45 0.51", "92 (In2Ga) 1.85 2.12 5.56 5.17 5.82 5.56 0.22", "93 (In2Ga) 1.81 2.17 3.08 2.81 3.28 3.09 0.84", "94 (InGa2) 1.89 2.14 4.73 4.48 4.87 4.75 0.60", "95 (In3Ga) 1.89 2.60 4.54 4.29 4.67 4.52 0.20", "96 (In3Ga) 1.91 2.38 -2.22 -2.15 -2.26 -2.21 0.72", "97 (In3Ga) 2.10 2.24 2.66 2.55 2.75 2.65 0.73", "98 (Ga3) 1.86 2.07 -4.16 -4.04 -4.27 -4.17 0.51", "99 (In3Ga) 1.90 2.31 -2.43 -2.30 -2.55 -2.42 0.61", "100 (In4) 2.10 2.48 2.54 2.34 2.71 2.52 0.44", "101 (In3) 1.99 2.16 4.57 4.36 4.75 4.56 0.47", "102 (In4) 2.12 2.23 -1.55 1.53 -1.64 1.55 0.99", "103 (In2Ga) 1.84 2.21 5.40 5.07 5.66 5.39 0.23", "104 (In2Ga) 1.85 2.28 4.92 4.65 5.11 4.92 0.50", "105 (In3Ga) 2.00 2.17 2.16 2.09 2.19 2.15 0.91", "106 (In3Ga) 2.00 2.22 -2.06 -1.94 -2.13 -2.04 0.21", "107 (In3Ga) 2.07 2.26 2.73 2.51 2.90 2.71 0.65", "108 (In4) 2.13 2.26 2.05 1.95 2.11 2.04 0.12", "109 (InGa2) 1.83 2.15 -4.17 -3.97 -4.31 -4.19 0.91", "110 (In2Ga) 1.86 2.21 5.33 4.89 5.61 5.34 0.90", "111 (In3Ga) 2.09 2.27 2.53 2.40 2.66 2.53 0.52", "112 (In3) 2.07 2.14 5.44 5.06 5.71 5.43 0.23", "113 (In2Ga) 1.85 2.18 4.69 4.39 4.91 4.71 0.49", "114 (In2Ga) 1.85 2.14 5.44 5.01 5.73 5.45 0.62", "115 (InGa2) 1.87 2.37 5.92 5.59 6.13 5.94 0.65", "116 (In2Ga2) 1.93 2.20 1.34 1.38 1.29 1.34 0.58", "117 (In2Ga2) 1.90 2.30 1.97 1.90 1.99 1.99 0.95", "118 (InGa2) 1.87 2.17 5.18 4.89 5.41 5.20 0.49", "119 (InGa2) 1.82 2.16 5.57 5.27 5.75 5.58 0.78", "120 (In3Ga) 1.97 2.32 1.64 1.49 1.76 1.63 0.48", "121 (In2Ga) 1.86 2.28 4.62 4.30 4.85 4.62 0.19", "122 (Ga3) 1.85 1.87 5.11 4.79 5.27 5.11 0.60", "123 (In4) 2.11 2.18 1.99 2.00 1.96 1.97 0.87", "124 (In2Ga) 1.90 2.14 5.62 5.29 5.80 5.62 0.36", "125 (In3Ga) 1.91 2.27 -1.72 -1.68 -1.73 -1.72 0.14", "126 (In2Ga2) 1.87 2.42 2.43 2.32 2.49 2.43 0.75", "127 (In3Ga) 1.92 2.29 -2.98 -2.86 -3.05 -2.98 0.80", "128 (In2Ga) 1.81 2.20 5.48 5.02 5.78 5.48 0.08", "129 (In2Ga2) 1.97 2.19 3.01 2.85 3.16 3.01 0.72", "130 (In3Ga) 2.10 2.29 -1.93 1.74 -2.07 -1.92 0.94", "131 (In3Ga) 1.98 2.19 -2.15 -2.06 -2.18 -2.14 0.04", "132 (In2Ga) 1.84 2.32 3.66 3.36 3.92 3.68 0.89", "133 (In3Ga) 2.03 2.18 -2.01 -1.89 -2.12 -2.00 0.59", "134 (In4) 2.11 2.25 -2.33 -2.15 -2.46 -2.29 0.47", "135 (In3Ga) 1.97 2.31 3.67 3.53 3.75 3.66 0.36", "136 (In2Ga2) 1.94 2.23 -2.62 -2.45 -2.74 -2.62 0.75", "137 (In3Ga) 1.92 2.39 2.58 2.44 2.71 2.57 0.47", "138 (InGa2) 1.82 2.14 4.21 3.88 4.42 4.21 0.91", "139 (In3Ga) 1.93 2.36 -3.14 -3.08 -3.18 -3.14 0.66", "140 (In4) 2.17 2.22 -1.12 1.12 -1.15 -1.10 0.98", "141 (In3Ga) 2.06 2.34 1.63 1.50 1.72 1.61 0.55", "142 (In3Ga) 2.07 2.30 2.72 2.49 2.93 2.72 0.73", "143 (In3Ga) 1.85 2.57 -2.28 -2.18 -2.37 -2.28 0.54", "144 (In3Ga) 1.84 2.65 -3.46 -3.25 -3.59 -3.47 0.67", "145 (In2Ga) 1.86 2.15 5.35 5.06 5.57 5.34 0.11", "146 (InGa2) 1.85 2.08 4.39 4.15 4.54 4.41 0.51", "147 (In3) 2.08 2.10 4.45 4.06 4.71 4.44 0.32", "148 (In3) 2.02 2.15 5.04 4.56 5.39 5.04 0.25", "149 (In4) 2.09 2.32 -1.41 -1.42 1.42 -1.40 0.98", "150 (In3Ga) 1.96 2.25 -2.14 -2.04 -2.22 -2.13 0.61", "151 (In2Ga) 1.88 2.15 4.21 3.90 4.45 4.22 0.48", "152 (In3Ga) 1.90 2.42 -3.48 -3.27 -3.60 -3.48 0.48", "153 (In4) 2.08 2.34 1.69 -1.55 1.78 1.66 0.91", "154 (In2Ga) 1.91 2.12 3.02 2.71 3.24 3.01 0.72", "155 (In3Ga) 1.88 2.33 2.18 2.09 2.23 2.18 0.40", "156 (In2Ga) 1.93 2.16 4.38 4.05 4.62 4.39 0.35", "157 (InGa2) 1.80 2.16 5.27 4.82 5.51 5.27 0.59", "158 (In2Ga2) 1.88 2.41 2.29 2.19 2.36 2.28 0.89", "159 (In3Ga) 1.95 2.43 -2.13 -1.92 -2.30 -2.12 0.91", "160 (InGa2) 1.85 2.30 5.01 4.69 5.23 5.03 0.43", "161 (In3) 2.07 2.24 -5.16 -4.77 -5.46 -5.16 0.95", "162 (In3Ga) 1.84 2.34 2.39 2.23 2.52 2.40 0.84", "163 (In2Ga) 1.85 2.23 3.33 3.18 3.42 3.33 0.55", "164 (In3Ga) 1.89 2.46 1.41 1.36 1.44 1.41 0.80", "165 (InGa2) 1.85 2.11 5.35 5.05 5.49 5.36 0.46", "166 (In3Ga) 2.03 2.21 -1.71 -1.69 -1.71 -1.70 0.55", "167 (In2Ga) 1.83 2.16 5.31 4.89 5.56 5.31 0.81", "168 (In3) 2.12 2.15 4.75 4.38 5.03 4.74 0.58", "169 (InGa2) 1.84 2.26 4.20 3.91 4.38 4.22 0.74", "170 (InGa2) 1.92 2.06 6.20 5.86 6.40 6.20 0.20", "171 (In3Ga) 2.04 2.34 2.83 2.59 3.05 2.82 0.60", "172 (In3Ga) 1.90 2.30 3.28 3.14 3.35 3.25 0.46", "173 (In2Ga) 1.92 2.15 3.90 3.51 4.17 3.89 0.34", "174 (In2Ga2) 1.90 2.29 2.44 2.35 2.47 2.43 0.68", "175 (In3Ga) 1.82 2.56 3.65 3.39 3.81 3.65 0.56", "176 (In4) 2.08 2.24 2.33 2.25 2.38 2.31 0.37", "177 (In3Ga) 1.85 2.32 -3.13 -2.93 -3.27 -3.12 0.47", "178 (In4) 2.07 2.31 2.54 2.36 2.64 2.49 0.58", "179 (In2Ga) 1.87 2.20 4.15 3.81 4.39 4.16 0.56"], "mean_size_of_C_Q_MHz": {"all": {"r²SCAN": 3.42, "LAK": 3.21, "HSE06": 3.57, "semicore r²SCAN": 3.42}, "the 47 with 3 metals": {"r²SCAN": 4.77, "LAK": 4.44, "HSE06": 5.0, "semicore r²SCAN": 4.78}, "the 61 with 4 metals": {"r²SCAN": 2.38, "LAK": 2.26, "HSE06": 2.47, "semicore r²SCAN": 2.37}}}, "run_times": ["r²SCAN ground state, with core levels and field gradients, in VASP (180 atoms): 672 s on 16 vCPUs (AMD EPYC).", "LAK ground state, with core levels and field gradients, in VASP (180 atoms): 1,125 s on 16 vCPUs (AMD EPYC).", "HSE06 ground state, with core levels and field gradients, in VASP (180 atoms): 3,303 s on 16 vCPUs (AMD EPYC).", "semicore r²SCAN ground state, with core levels and field gradients, in VASP (180 atoms): 1,994 s on 16 vCPUs (Intel Xeon)."]}